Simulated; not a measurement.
{"formula": "La6Ge3I5", "space_group": "C2/m", "property": "Bader charges", "method": {"name": "r²SCAN+rVV10, with Bader's analysis of the density", "program": "our DFT code", "known_error": "In our tests on over 100 crystals, our DFT code's and VASP's mean charges of an element differed by 0.01 e in the median, and by about 0.3 e at most, in perchlorates, where our DFT code's match a calculation with all the electrons."}, "notes": ["Sites are numbered by element in the order of the structure's list, and are given only where an element's atoms differ by 0.05 e or more.", "A Bader charge is not an oxidation state: in a salt it's usually smaller, and in an alloy it also counts how the atoms share the space.", "Our own script averages the atoms' charges, and gives any maximum of the density on a bond between two like atoms of a non-metal or metalloid to those atoms.", "Electrons between the atoms, as in an electride, count as an atom's unless the density has a maximum there.", "The values leave out spin–orbit coupling."], "structure": {"cell": {"a": 19.436, "b": 4.438, "c": 14.962, "beta": 128.15}, "sites": [["La", "4i", 0.0676, 0, 0.7092], ["La", "4i", 0.1837, 0, 0.0523], ["La", "4i", 0.4509, 0, 0.8307], ["Ge", "2a", 0, 0, 0], ["Ge", "4i", 0.3731, 0, 0.1257], ["I", "2d", 0, 0.5, 0.5], ["I", "4i", 0.1311, 0, 0.3803], ["I", "4i", 0.2458, 0, 0.7357]], "relaxed_in": "r²SCAN+rVV10", "starting_structure": "a measured one from the Crystallography Open Database"}, "values": {"mean_charges_e": {"La": 1.57, "Ge": -1.92, "I": -0.73}, "charges_of_unlike_sites_e": {"I1": -0.75, "I2": -0.7, "I3": -0.74}, "mean_basin_volumes_Å3": {"La": 24.6, "Ge": 37.9, "I": 48.7}}, "ground_state": {"method": "r²SCAN+rVV10", "program": "our DFT code", "energy_above_hull_meV_per_atom": 0, "magnetic_order": "none"}, "run_times": {"this_property": ["Our DFT code, r²SCAN+rVV10 single point with Bader charges (14 atoms, 225 k-points): 38 s on 16 vCPUs (AMD EPYC)."]}}